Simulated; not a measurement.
{"formula": "TiSn3O8", "space_group": "Immm", "property": "point defect", "of": {"defect": "Al on Ti's site"}, "method": {"name": "r²SCAN supercell at one k-point, searched from several starting structures in PBEsol, relaxed in VASP, given its energies by single points in our DFT code, corrected for its size, and set against HSE06's band edges, with VASP's changes of energy in a larger supercell of 252 atoms", "program": "VASP 6.6.1 for the supercells' structures, with our DFT code for their energies, our DFT code for the band edges and the permittivity, and pydefect 0.10.1 for the correction", "known_error": "Twenty-four acceptors' levels were 0.26 eV from measured ones on average, and mostly too deep, and localised holes were up to 0.8 eV too deep; formation energies were 0.5 eV off for Schottky and Frenkel pairs, nearly all in halides, and a like calculation of neutral oxygen vacancies was 0.8 eV off; those tests had no larger supercell, with which 21 acceptors' error fell from 0.22 to 0.16 eV. All those tests but the oxygen vacancies' had VASP's energies for the supercells, and not our DFT code's. The cells weren't relaxed again in our DFT code, which would usually change the energies only slightly. A capture's relaxation and emission peak are more sensitive to that."}, "notes": ["Charges from +1 to −1 were calculated, in a supercell of 96 atoms whose images lie 11.3 Å apart. There, at one mean-value k-point, away from Γ, VASP relaxed twelve defect structures with PBEsol, and then, with r²SCAN, the best at each charge that the defect held. A relaxation stops, often at its first step in the second functional, once it is predicted to gain under 4 meV more in the first or 8 meV in the second, and that gain is counted. One that runs out of steps may have up to 50 meV left. The size correction (after Kumagai and Oba) uses a static permittivity of 19 to 23 by axis.", "Only the nearest neighbours are listed, so longer bonds may be left out. In such a compound of Ti, HSE06's gap may be too wide as well as too narrow, and the levels' depths err with it. The edges' error also passes into the formation energies of charged states, and of those with a shallow or localised carrier.", "The remaining notes are on the crystal's structure and ground state.", "The gap in r²SCAN is typically 20 to 30% too narrow, by our tests."], "caution": "Some of these results are doubtful; see the notes after them.", "values": {"host_band_gap_eV": 3.76, "stable_charges": [0, -1], "further_charges_may_be_stable": true, "transition_levels": [{"charges": "0/-1", "above_valence_band_eV": 0.76, "below_conduction_band_eV": 3.0, "kind": "hole localised at the defect"}], "formation_energy_with_fermi_level_at_valence_band_top_eV": {"+1": 1.89, "0": 1.84, "-1": 2.6}, "formation_energy_with_fermi_level_in_mid_gap_eV": 0.72, "growth_for_these_energies": {"favours_the_defect": "most", "chemical_potentials_from_elements_at_0_K_eV": {"Al": -6.62, "Ti": -7.78}, "in_equilibrium_with": ["the phases into which the crystal would decompose, in its place", "O₂ gas at 1000 K and 1 bar", "solid SnO₂ from the Materials Project", "solid Al₂O₃ from the Materials Project"]}, "unpaired_electrons": {"0": 1, "-1": 0}, "capture_of_a_carrier": {"charge_before": 0, "captures": "electron", "zero_phonon_line_eV": 3.0, "relaxation_energy_eV": 1.0, "mean_phonon_energy_meV": 57, "huang_rhys_factor": 17.6, "classical_barrier_to_nonradiative_capture_eV": 1.0, "emission_peak_if_radiative_eV": 2.0, "emission_width_at_300_K_eV": 0.63}}, "structure": {"cell": {"a": 6.291, "b": 6.669, "c": 6.681}, "sites": [["Ti", "2a", 0, 0, 0], ["Sn", "2b", 0, 0.5, 0.5], ["Sn", "4f", 0.2492, 0.5, 0], ["O", "4g", 0, 0.2997, 0], ["O", "4h", 0, 0.1964, 0.5], ["O", "8m", 0.2392, 0, 0.1906]], "relaxed_in": "r²SCAN", "starting_structure": "an ordered model of a disordered alloy, made by putting other elements into a structure from the Materials Project or the Crystallography Open Database and relaxing it with the learned potential PET-OMat"}, "ground_state": {"method": "r²SCAN", "program": "our DFT code", "energy_above_hull_meV_per_atom": 28, "magnetic_order": "none"}, "notes_on_the_results": {"notes": ["Aligned by the mean electrostatic potential, HSE06's valence-band top lies 0.83 eV below r²SCAN's, and its conduction-band bottom 0.48 eV above r²SCAN's, whose gap is 2.46 eV with the supercell's settings. These values leave out spin–orbit coupling, which hardly changes the ground state's gap. Unless it is said below, a deep level stays put while those edges move, so its depth changes by that edge's shift.", "The formation energies and levels are from single points in our DFT code with r²SCAN, at the same k-point, on the structures that VASP relaxed: the perfect cell's and the defect's at charges of +1, 0 and −1, and also as the trapped hole distorts it. The elements' energies are our DFT code's too, as the chemical potentials are. The structures, the spins, the orbitals that decide which states count, the changes in the larger supercell and the relaxation that follows a capture are VASP's. So are r²SCAN's own gap and band edges above, and the energy by which the perfect crystal traps a carrier, which therefore compares only roughly with the energies here.", "With r²SCAN, VASP also relaxed the states that are stable or nearly so in a larger supercell, of 252 atoms whose images lie 14.8 Å apart, and corrected them likewise. That changed their energies by −0.01 eV at +1, +0.03 eV at 0 with the hole trapped and −0.01 eV at −1. The results include those changes, while the structures, the relaxation that follows a capture and any other state's energy are the first cell's. Counting from the valence-band top, the first cell alone gave (0/−1) at 0.80 eV.", "At the level (0/−1) the hole is localised on a single O (one with 1 Al and 2 Sn neighbours). Its energy is taken from the orbital that it empties, in the distorted cell with that orbital filled, since r²SCAN would spread it out, and moves with the valence-band top from r²SCAN to HSE06. It isn't known whether the defect can turn positive, since no starting structure put a second hole into the first one's distortion.", "At a charge of −1, it has 6 O at 1.95 Å, where Ti had 6 O at 1.97 to 2.00 Å. At a charge of 0 the defect has the localised hole. 78% of its orbital is on one O. The O's bond to Al, of 1.95 Å, lengthens by 0.07 Å, and its 2 bonds to Sn, of 2.04 Å, lengthen by 0.13 Å.", "At a charge of +1 it or the atoms near it can rearrange, but the best such structure that was found misses being stable by 0.05 eV where it comes nearest: it has 6 O at 1.81 to 2.02 Å, where Ti had 6 O at 1.97 to 2.00 Å, and lies 0.3 Å off the site, and one O atom has moved 0.9 Å off its site.", "These energies put the crystal 28 meV per atom above its competing phases of other formulas, which is within the functional's error, so it is taken as level with them, which narrows the chemical potentials' range or fixes them.", "At a charge of 0 the defect can capture an electron from the conduction-band bottom, which frees 3.00 eV. The atoms then move, by 2.3 amu^½ Å in mass-weighted distance, and give 1.00 eV to phonons, so the emission peaks at 2.00 eV. Of that relaxation, 0.30 eV is the correction for the cell's size, mostly for the ions' polarisation beyond it. The motion and its forces are only those within the cell. By the forces that set off that motion, the phonons' mean energy is 57 meV, and so the Huang–Rhys factor is 18. That makes the band 0.56 eV wide at half its height in the cold, and 0.63 eV at 300 K. The two states' parabolas cross 1.00 eV up, which is the classical barrier to capture without light. Any error in HSE06's gap passes into these energies. Stiff modes rule the phonons' mean energy, so the Huang–Rhys factor is a lower bound. The electron is taken from its band's edge, though by this method it first traps itself in this crystal, by 0.31 eV, which would lower the zero-phonon line by as much. In our tests in GaN, this method's emission peaks were 0.15 to 0.9 eV too low.", "By this method a hole also traps itself in the perfect crystal, by 0.26 eV, so no more than the rest of its depth binds it to the defect.", "O₂ is taken as no richer than at 1000 K and 1 bar, and all else is at 0 K. With the Fermi level less than 1.16 eV below the conduction-band bottom its energy is below zero, so it would form until it had pushed the Fermi level back."]}, "run_times": {"this_property": ["Our DFT code, r²SCAN single point, 6 runs: from 6 s (12 atoms, 4×4×4 k-mesh) to 2.7 min (96 atoms, 1 k-point, charged cell) on 4 vCPUs (Intel Xeon), summing to 5.7 min.", "Our DFT code, HSE06 single point with band energies (12 atoms, 4×4×4 k-mesh, bands at 1 k-point): 25 s on 16 vCPUs (Intel Xeon).", "Our DFT code, r²SCAN single point with band energies, 2 runs (12 atoms, 5×5×5 k-mesh): 8 s (bands at 4 k-points) and 21 s (bands at 18 k-points) on 4 vCPUs (Intel Xeon).", "Our DFT code, r²SCAN DFPT Γ-point phonons, permittivity and Born charges with their ground state (12 atoms, 108 k-points, further k-points of its own for the field's response): 29 s on 16 vCPUs (Intel Xeon).", "pydefect, finite-size charge corrections, 21 runs: 2 to 4 s each on 4 vCPUs (AMD EPYC), summing to 49 s.", "Its runs, timed or not, include those on the perfect crystal, and any on an element, but not those behind its hull of competing phases."]}}